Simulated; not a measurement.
{"formula": "FeNiRh2", "space_group": "I-4m2", "property": "relaxed structure and formation energy", "method": {"name": "r²SCAN", "program": "dft", "known_error": "On magnetic metals in our tests, it missed measured formation enthalpies by 0.08 eV per atom and volumes by 2% on average. Its competing phases and elements may have used any of our builds. Put on one zero, their energies agreed within 0.13 meV per atom in nine of ten, but about one magnetic run in fifty ended in another state."}, "notes": ["A learned potential took the relaxation's first steps, and DFT finished it. No distortion of lower symmetry was looked for, except any that an order of spins or orbitals brings, so the crystal may be unstable against one.", "The hull is built from a list of measured and predicted phases of these elements, in the same method. Most of those were relaxed by a learned potential and then loosely by DFT, which in a few left the potential's cell as it was.", "In our tests the cohesive energies of 22 transition metals missed by 0.4 eV per atom on average, and a compound carries its elements' errors in proportion.", "The states at the Fermi level are averaged over about 0.1 eV.", "A label such as Rh1 counts that element's sites, in the structure's order.", "The formation energy is relative to ferromagnetic bcc Fe, ferromagnetic fcc Ni and fcc Rh.", "Our list of phases has no other structure of this formula, so none was compared.", "r²SCAN puts the magnetic metals Cr, Fe and Co too low in energy beside many of their compounds, so one that has been made can seem unstable, most of all where that element is among its competing phases. In our tests, the formation energies of CoSb, Co₂P, Zr₂Co, HfCo₂, FeGe, FeSi and Cr₃Si lay about 0.1 to 0.2 eV per atom above measured ones, but those of Pt's alloys with Cr or Fe (CrPt₃, FePt, FePt₃ and Fe₃Pt) lay about as far below.", "The calculation leaves out spin–orbit coupling, which is strong on Rh, and can change or remove the moments, and with them the order and any gap.", "r²SCAN can give a metal moments that are too large, or that the real one lacks, and can choose the wrong order."], "structure": {"cell": {"a": 3.697, "c": 7.481}, "sites": [["Fe", "2a", 0, 0, 0], ["Ni", "2c", 0, 0.5, 0.25], ["Rh", "2b", 0, 0, 0.5], ["Rh", "2d", 0, 0.5, 0.75]], "relaxed_in": "r²SCAN", "before_relaxation": {"source": "a calculated one from the Alexandria database", "space_group": "I-4m2", "cell": {"a": 3.715, "c": 7.559}, "sites": [["Fe", "2a", 0, 0, 0], ["Ni", "2c", 0, 0.5, 0.25], ["Rh", "2b", 0, 0, 0.5], ["Rh", "2d", 0, 0.5, 0.75]]}}, "values": {"formation_energy_eV_per_atom": -0.071, "energy_above_hull_meV_per_atom": 58, "cohesive_energy_eV_per_atom": 5.12, "band_gap_eV": 0.0, "states_at_fermi_level_per_eV_per_atom": 1.07, "unenhanced_sommerfeld_coefficient_mJ_per_K2_per_mol_of_atoms": 2.52, "density_g_per_cm3": 10.4, "volume_Å3_per_atom": 12.78, "magnetic_order": "ferromagnetic", "kind_of_order_is_decided_in_this_method": true, "net_moment_μB_per_formula_unit": 5.3, "dimensions_of_bonding": 3, "is_polar": false, "nearest_neighbours_Å": {"Fe–Rh": 2.61, "Ni–Rh": 2.61}, "neighbours": {"Fe": "8 Rh (4 at 2.61 and 4 at 2.63 Å) and 4 Ni at 2.63 Å [cuboctahedron]", "Ni": "8 Rh (4 at 2.61 and 4 at 2.63 Å) and 4 Fe at 2.63 Å [cuboctahedron]", "Rh1": "4 Fe at 2.61 Å, 4 Ni at 2.63 Å and 4 Rh at 2.63 Å [cuboctahedron]", "Rh2": "4 Ni at 2.61 Å, 4 Fe at 2.63 Å and 4 Rh at 2.63 Å [cuboctahedron]"}, "shortest_distances_of_other_pairs_Å": {"Fe–Fe": 3.7, "Ni–Ni": 3.7}, "lowest_mixture_of_other_formulas": [{"formula": "FeNi2Rh", "space_group": "P4/mmm", "share_of_atoms": 0.5, "formation_energy_eV_per_atom": -0.135, "structure_is_from": "Alexandria"}, {"formula": "FeRh7", "space_group": "Fm-3m", "share_of_atoms": 0.333, "formation_energy_eV_per_atom": -0.065, "structure_is_from": "Alexandria"}, {"formula": "FeRh", "space_group": "Pm-3m", "share_of_atoms": 0.167, "formation_energy_eV_per_atom": -0.235, "structure_is_from": "the Materials Project"}], "energy_above_that_mixture_meV_per_atom": 58}, "run_times": {"relaxation_and_ground_state": ["The learned potential PET-OMat, first guess at the structure, which DFT may not use (4 atoms): 10 s on 4 vCPUs (AMD EPYC).", "r²SCAN single point, 10 runs: from 8 s (4 atoms, 864 k-points, light settings) to 2.0 min (16 atoms, 243 k-points, spin-polarised, light settings) on 4 vCPUs (Intel Xeon), summing to 6.2 min.", "r²SCAN single point, 5 runs (spin-polarised): from 12 s (8 atoms, 512 k-points, light settings) to 56 s (16 atoms, 972 k-points) on 16 vCPUs, summing to 2.4 min.", "r²SCAN relaxation (4 atoms, 800 k-points, spin-polarised, 6 steps): 34 s on 4 vCPUs (Intel Xeon).", "r²SCAN relaxation, 6 runs (spin-polarised): from 18 s (8 atoms, 384 k-points, 5 steps) to 96 s (16 atoms, 972 k-points, 4 steps) on 16 vCPUs, summing to 4.0 min.", "r²SCAN single point with band energies (4 atoms, 3,888 k-points, bands at 336 k-points, spin-polarised): 28 s on 16 vCPUs (Intel Xeon).", "Together these used 2.3 vCPU-hours."]}}